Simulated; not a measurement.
{"film": "NiAl", "face": "NiAl(100)", "precursor": "Ni(tmeda)Cl2", "co_reactants": ["Al(CH3)2Cl", "H2"], "abbreviations": {"tmeda": "tetramethylethylenediamine, C6H16N2"}, "about": "A calculated cycle of thermal atomic layer deposition (ALD), in growth on one face of the film itself, so it says nothing of nucleation on another material. Its values are calculated, and use a measurement only where they say so. The precursor and the process may never have been tried, and volatility wasn't calculated. * marks an adsorbed species, (g) a gas and (s) a solid. Formulas show which atoms are joined, and no multiple bonds.", "caveat": "In rev-vdW-DF2's tests of this slab with Cl, CO and an adatom, a finer k-mesh than the energies' moved an energy of adsorption by up to 0.02 eV (1.4%), a wider cell (where the site was the same) by 0.007 eV (0.4%), and more held layers by 0.03 eV (1.9%), where the percentages are of those energies' mean size.", "series": ["Thermal ALD on NiAl(100) with Al(CH3)2Cl and then H2, in which the metal's precursor changes", "Thermal ALD on NiAl(100) from Ni(tmeda)Cl2, in which the co-reactant changes", "Thermal ALD from Ni(tmeda)Cl2 and Al(CH3)2Cl and then H2, in which the film or its face changes"], "conditions": "Ni(tmeda)Cl2 at 10 Pa for 2 s, then Al(CH3)2Cl at 100 Pa for 10 s, then H2 at 100 Pa for 10 s, each followed by 5 s in vacuum. Single Al(CH3)2Cl units are in equilibrium with larger molecules, which are taken to land as such units with no barrier.", "method": {"slab": "The slab was cut from the crystal at rev-vdW-DF2's lattice (a = 2.881 Å), and is 8.6 Å thick, with its lowest 57% of atoms held and Al outermost. In rev-vdW-DF2 its surface energy is 26% above that of the lowest face that was tried, (110), at chemical potentials midway between those of the film's equilibria with its two neighbouring solids.", "dft": "Plane-wave PAW DFT in our DFT code. Each adsorbed fragment and each step was calculated alone on a slab about 11 to 14 Å wide. Learned potentials proposed poses and paths, and rev-vdW-DF2 gave the structures and the adsorbates' harmonic vibrations. r²SCAN+rVV10, optB88-vdW and RPBE are single points on those. optB88-vdW is close kin to rev-vdW-DF2, so their agreement shows little. RPBE has no dispersion, and can leave a molecule unbound on those structures, which acts as a false barrier to its landing, so its kinetics means little for bulky precursors.", "network": "The steps were listed by rule: the loss of each ligand, the scissions of small fragments, chosen transfers of H and of ligands, and the ways to volatile products. A step outside that list may be faster. A metal complex or silane that any of our cycles doses is taken only in the pose in which it lands, even where a step makes it on the face. Some have a form that is lower by 0.2 to about 2 eV, so such a step can be far too slow. A larger ligand breaks down only by the one or two routes that a rough search with the learned potential PET-MAD found easiest, and takes H in one order. That choice matters: for one Ru precursor, adding other cycles' carbon fragments cut the growth 7 to 600 times, and the precursor's own deposition thousands of times. The co-reactant by itself runs on all this cycle's steps, which depend on the precursor's ligands, so its own deposit, and whether growth counts as self-limited, can differ greatly between cycles on one face.", "rates": "Harmonic transition-state theory, on the adsorbates' own modes less a saddle's lowest, with those under 50 cm⁻¹ raised to that, and ideal gases with their full entropy. There's no tunnelling, and equivalent paths count once. Diffusion and a molecule's landing in its adsorbed state are assumed to have no barrier. An atom joins or leaves a solid, with no barrier, as a bare adatom. On a flat face a lone one usually lies well above the solid, so the last ligand may leave more easily at a real step or island. A metal atom can also do so with one of the face's O, as at a kink, and in a further run with one halogen. Either can give etching, which may or may not be real. Where DFT's layers of a compound film's own elements, or of Al or Zn, gather into islands, atoms also pass straight between those and the solids, which can speed etching as well as growth, though a step's values are a lone adatom's. Other atoms first have to leave theirs.", "simulation": "Our own mean-field rate equations, with 15 sites a nm² and nothing fitted to measurements, ran from the clean face for up to 100 cycles. Residues can go on building up for thousands, so even a growth that isn't marked as still changing may later fall, or stop. By-products never return, one with a metal, Si or B but no C or H leaves no faster than its vapour pressure in that functional allows (where it isn't also a reactant, and the calculated solids and 100 Pa of O2 can make it up; RPBE's is often many powers of ten above the others', and can give false etching), and the face keeps its structure. In a cycle, residues stay on top and block the face, and a solid that their chemical potentials favour is only noted. The precursor was also run by itself, on the steps that all its cycles on this face share, and once more with its metal's carbides, nitrides, oxides and phosphides free to grow and one atomic layer of the film within reach. Any carbon of its own can also become graphite, with no barrier, in a third such run, and in no other. In those three its own O, and its N except on a nitride, are crowded as its other fragments are. No other solid has a surface of its own, so the model can miss the growth of an oxide that ends a real window. The cycles ended sooner only where they repeated exactly, or were very slow to integrate. Any others are marked as still changing if their deposit varied by over 5% plus 0.005 atoms a nm² in the last 30, unless they swing. A swing's mean can depend on the time steps. The metal and each calculated compound of the film's two elements can grow, with no barrier to nucleation or to mixing, though a bare metal atom reaches a compound only through its pure solid, and one atomic layer of the earlier film can react in each cycle, or in the whole of a reactant's run by itself. Many windows rest on that depth. Bare foreign adatoms that are under 1e-20 a site name no solid, unless the face also holds islands of them, or bare carbon chains.", "crowding": "A fragment's binding weakens as in DFT's layers of it, or of one with the same two or more atoms other than H, and steeply beyond the densest, which a small cell can make too sharp for a large ligand. Any other, and NH3, is raised by the layer's spreading pressure times its van der Waals footprint, and if it's volatile by at most its binding. Any attraction in DFT's layers is left out, unless single atoms gather into islands. A gas with a calculated vapour pressure counts as volatile above 1e-4 Pa, a sharp switch that can itself start or stop the growth. Only this cycle's own layers lend their curves, so another cycle on this face may crowd the same fragment differently. A molecule that may lie on top of the layer takes almost no room, so one that evaporates slowly can pile up past a layer. A metal complex's saddle is raised as its reactants are, and any other by the mean of its two sides. There are no hydrogen bonds between unlike species, so NH3 and H2O are hindered too much. In 5678 of our rev-vdW-DF2 calculations of a fragment or a saddle in a layer of another, made after this rule was chosen, the mean rise was 0.52 eV, and 0.80 eV by this rule, whose mean error was 0.50 eV (77% of the rises' mean size). 40% of those layers were of O, CO, Cl or F, and 75% on pure metals. A full layer can jam, since a step's products need their whole size in it, which can give a false lack of growth. Growth can be very sensitive to those sizes: making one residue 7% smaller cut one cycle's a hundredfold, and giving fragments that differ only in H their own sizes, in place of one, moved some onsets by over 200 K, in several functionals alike. The model also assumes that H crowds only H, that bare metal atoms crowd only each other, that a co-reactant's own O, N, halogen, Si, B, Al or Zn species crowd only each other (but for O beside a halide or oxide precursor), and that all the rest crowd each other. In DFT's layers those groups do crowd each other. The assumption stands in for a real layer's defects and for reactions on top of it, so the groups' amounts can add up to more than a real face holds. One further run has a single group. Where a layer was calculated in two cells, and its lone fragment binds more strongly in the wider one than in the narrower, that gain is left out, as is any smaller repulsion."}, "checks_against_measurements": ["This model missed our pass mark against published processes (70% of each outcome right, and temperatures within 50 K, better than guessing their median and 75% in order). So did an earlier version, whose cases guided its changes. It ran at its own doses, on flat faces, and is fitted to no case, but wasn't built blind to any. Growth counted, self-limited or not, at any temperature that the paper tried, unless one foreign solid stayed favoured. The figures are rev-vdW-DF2's. Its new cases are too few for a pass. Of 6 processes that grew the metal, it grew it in 3, but all of those are just old cases with one more dose. In 6 that grew an oxide or a nitride, it grew no metal, but nothing else either. For 7 precursors, its temperatures of decomposition were a mean 219 K from the published ones (42% of the absolute temperature; +162 K with its sign), or 120 K (23%; +40 K) if their carbon can become graphite, against 85 K for guessing their median. Many of the published ones are only upper bounds, and one is disputed. On the old cases, which are no test of the changes, it grew the metal in 19 of the 24 that did (RPBE in 4, and rev-vdW-DF2 in 2 if every adsorbate crowds every other), and wrongly in 3 of the 11 that didn't. It was off by 78 K (16%; +58 K) in 18 lowest reported temperatures of growth, against 47 K for guessing, and by 267 K (50%; +255 K) in 8 of decomposition, or 126 K (24%; +37 K) with graphite, against 86 K. Temperatures outside 50 to 650 °C count as those ends, and without graphite 9 of the 15 precursors didn't decompose below 650 °C. Most of the processes that grew the metal burn the ligands of Ru, Rh or Ir, and none confirms the model's growth from a chloride, or of a silicide or an aluminide.", "The model also missed our pass mark on published processes for Co, Cu, Ni, Pt, W and four nitrides, with no silicide or aluminide among them. They were listed beforehand, but the model was then changed after runs on closely related cycles, and a few weren't calculated. In rev-vdW-DF2 it grew the metal in 13 of 15 that did (7 if every adsorbate crowds every other, and 4 in RPBE), though two of those were only a Cu precursor's own decomposition. The count stayed at 13 until more of nitrogen's steps were added, which made it 14, but that came after these results had been seen, so the gain is no test. It grew the metal in just 2 of 12 more that had been set aside as poorer tests. It grew a conducting nitride in 2 of 10 that did, and only from 450 °C. Of 28 that gave an oxide, another nitride or nothing, it wrongly grew the conductor in 11 (4 with that crowding), and nothing in 14. With O₂ or O₃ as the only co-reactant, all 12 processes of Co, Cu, Ni and W really gave oxides, but it gave the metal in 7. It was off by a mean 122 K (23% of the absolute temperature; +89 K with its sign) in 11 lowest reported temperatures of growth, most of all on the nitrides, against 79 K for guessing their median. In 11 temperatures of decomposition, many only bounds and none on Cu or Ni, it was off by 264 K (51%; +264 K), or 135 K (26%; +84 K) with graphite, against 66 K. Those figures count as 650 °C the 2 that didn't grow below that, and the 7 that didn't decompose (1 with graphite).", "Against the tabulated enthalpies of 26 whole reactions of 12 precursors (halides, carbonyls and RuO₄), for each molecule of precursor, the mean absolute error was 1.57 eV (47% of the mean size) in rev-vdW-DF2, 1.59 (47%) in r²SCAN+rVV10, 1.94 (57%) in optB88-vdW and 1.76 (52%) in RPBE. Every one was too far uphill in every method, so the methods' spread doesn't show this error. VASP repeated three of them in all but RPBE, and was a further 0.05 to 0.36 eV uphill (2% to 13% of the error). In rev-vdW-DF2, 93 differences between them of over 0.3 eV (5.1 on average) were 15% off, and 95% had the right sign. So rev-vdW-DF2 missed our pass mark (0.5 eV and 15%). For 3 that burn two precursors' ligands, the mean absolute error was 5.53 eV (8.9% of the mean size) in rev-vdW-DF2, 4.46 (7.1%) in r²SCAN+rVV10, 5.67 (9.1%) in optB88-vdW and 4.88 (7.8%) in RPBE. So rev-vdW-DF2 missed our pass mark (the same).", "Against 15 barriers of small molecules on Ru, Rh, Ir and NiAl, derived from measurements (three are those of functionals that match molecular beams, one of them RPBE), the mean absolute error was 0.41 eV (46% of the mean size) in rev-vdW-DF2, 0.50 (55%) in r²SCAN+rVV10, 0.35 (39%) in optB88-vdW and 0.16 (18%) in RPBE. On average rev-vdW-DF2 put the 7 from the gas 0.56 eV (77%) too low, the 5 splittings on the surface 0.29 eV (31%) too low and the 3 recombinations 0.28 eV (22%) too high. In rev-vdW-DF2, 29 differences between them of over 0.2 eV (0.87 on average) were 58% off, and 86% had the right sign. So rev-vdW-DF2 missed our pass mark (0.2 eV and 25%, with differences under 50% off and 85% right in sign). RPBE met it. Trends between faces are barely tested. No measured case had a halogen, a precursor or a large ligand, or was on Mo or a silicide.", "Against 9 binding energies of H, O and small molecules on Ru, Rh and Ir, derived from measurements, the mean absolute error was 0.33 eV (29% of the mean size) in rev-vdW-DF2, 0.49 (43%) in r²SCAN+rVV10, 0.33 (29%) in optB88-vdW and 0.29 (25%) in RPBE. In rev-vdW-DF2, all of them were too strong. RPBE's error is mostly that of NH₃ and two alkanes, which it binds too weakly or not at all. In rev-vdW-DF2, 7 differences between them of over 0.2 eV (0.61 on average) were 25% off, and 100% had the right sign. So rev-vdW-DF2 missed our pass mark (0.2 eV and 25%, with differences under 50% off and 85% right in sign). Trends between faces are barely tested. No measured case had a halogen, a precursor or a large ligand, or was on Mo or a compound."], "this_network": {"fragments": 92, "steps": {"with a saddle": 129, "with no saddle on their lowest proposed path": 5, "with an estimated top": 7, "dropped, since a fragment of theirs falls apart by itself": 3, "left out for want of a value": 1}, "layers": 17, "left_out": ["AlCl* + H* → Al* + HCl*"]}, "how_steps_are_given": "Each functional's list is the reaction energy and the barrier (electronic, in eV), and log10 of the rate constant per second at 200, 300 and 400 °C. All are for the bare face, and count from reactants that lie apart, so crowding changes them. A rate is the constant times each reactant's coverage, and a landing's is for one site at its dose's pressure. The bonds and the prefactor are rev-vdW-DF2's, and the prefactor goes with the electronic barrier at 300 °C. The lists of fastest steps rank only scissions, chosen transfers and desorption, and not additions or most other reverse steps, which may be faster.", "cycle": {"simulation": "rev-vdW-DF2's at 350 °C", "outcome": "self-limited growth, off the film's composition, with solid C favoured", "its last cycle's balance for each Ni atom, to two figures, without traces but with side reactions, which an endless supply of gas can make huge": "Ni(tmeda)Cl2(g) + 140 [Al(CH3)2Cl]2(g) + 91000 Al(CH3)2Cl(g) + 0.44 H2(g) → 0.45 Ni2Al3(s) + 0.019 Ni3Al4(s) + 0.05 NiAl3(s) + 46000 Al(CH3)3(g) + 0.7 AlH(CH3)2(g) + 46000 Al(CH3)Cl2(g) + 3 AlCl3(g) + 2.5 AlCl(g) + 0.9 tmeda(g) + 0.07 CH3N(CH3)CH2CHNCH3(g) + 0.11 C2H2(g) + 11 CH3(g) + 0.83 CH4(g)", "route": "One closed route along that cycle's net flows, for one unit of Ni2Al3. Others run beside it, so its net reaction needn't be the balance. On balance this route takes up no H2.", "net": {"reaction": "2 Ni(tmeda)Cl2(g) + 5 [Al(CH3)2Cl]2(g) → Ni2Al3(s) + 7 Al(CH3)Cl2(g) + 2 tmeda(g) + 13 CH3(g)", "electronic energy, and free energy at 200, 300 and 400 °C with each gas at 1 bar, in eV": {"rev-vdW-DF2": [24.38, 11.59, 9.29, 7.01], "r²SCAN+rVV10": [24.27, 11.48, 9.18, 6.9], "optB88-vdW": [24.69, 11.9, 9.59, 7.31], "RPBE": [20.71, 7.92, 5.61, 3.33]}, "agreement": "The functionals agree on the sign at 300 °C, where they differ by up to 3.98 eV, or 47% of its mean size.", "by_other_methods": {"about": "Enthalpy at 298 K, partly from measurement. The gases and the solid's free atoms are in each method, in Gaussians, with rev-vdW-DF2's vibrations. The atoms condense by their elements' measured enthalpies of sublimation (CRC Handbook, 2000), and a compound forms from its elements in rev-vdW-DF2. It has no spin–orbit coupling, whose lowering of a heavy atom would put deposition further downhill. No rate or simulation uses it. Against the tabulated enthalpies of 12 reductions of gaseous halides and oxides by H₂, the mean absolute error was 0.46 eV (20% of the mean size) in ωB97M-V, 0.55 (23%) in ωB97M(2) and 0.35 (15%) in CCSD(T). So ωB97M-V missed our pass mark (0.5 eV and 15%). On the 26 reactions by which the slabs' methods were checked, the mean absolute error was 0.72 eV (21% of the mean size) in ωB97M-V, 0.85 (25%) in ωB97M(2) and 0.32 (9.4%) in CCSD(T). On the 3 that burn ligands, the mean absolute error was 1.68 eV (2.7% of the mean size) in ωB97M-V, 1.68 (2.7%) in ωB97M(2) and 0.32 (2.1%) in CCSD(T) (on the 1 that gave a value). No scored case had Rh or Ir. The double hybrid ωB97M(2) can break down on Ni and Co complexes: it gives 4.0 eV for Ni(CO)4 → Ni + 4 CO, over twice CCSD(T)'s 1.9. No scored case had Co.", "enthalpy_at_25_°C_eV": {"CCSD(T)": 24.75, "ωB97M-V": 25.23, "ωB97M(2)": 25.63}}}, "doses": [{"dose": "Ni(tmeda)Cl2", "sum": "2 Ni(tmeda)Cl2(g) + 7 Al* → Ni2Al3(s) + 4 AlCl* + 2 tmeda(g)", "steps": [{"step": "Ni(tmeda)Cl2(g) → Ni(tmeda)Cl2*", "times": "2", "rev-vdW-DF2": [-5.21, 0.0, 3.7, 3.7, 3.6], "r²SCAN+rVV10": [-4.85, 0.0, 3.7, 3.7, 3.6], "optB88-vdW": [-5.31, 0.0, 3.7, 3.7, 3.6], "RPBE": [-3.3, 0.0, 3.7, 3.7, 3.6]}, {"step": "Ni(tmeda)Cl2* + Al* → Ni(tmeda)Cl* + AlCl*", "times": "2", "rev-vdW-DF2": [-0.01, 0.61, 5.9, 7.0, 7.8], "r²SCAN+rVV10": [0.09, 0.74, 4.5, 5.9, 6.9], "optB88-vdW": [-0.02, 0.64, 5.6, 6.8, 7.6], "RPBE": [-0.39, 0.75, 4.4, 5.8, 6.8], "bonds_at_the_saddle": "Ni–Cl 4.22 Å, Cl–Al 2.69 Å", "log10_prefactor": 12.4}, {"step": "Ni(tmeda)Cl* → Ni(tmeda)* + Cl*", "times": "2", "rev-vdW-DF2": [-0.1, 0.17, 10.8, 11.1, 11.3], "r²SCAN+rVV10": [-0.02, 0.23, 10.1, 10.5, 10.8], "optB88-vdW": [-0.11, 0.16, 10.9, 11.2, 11.4], "RPBE": [-0.14, 0.16, 10.9, 11.2, 11.4], "bonds_at_the_saddle": "Ni–Cl 3.17 Å", "log10_prefactor": 12.6}, {"step": "Ni(tmeda)* → Ni* + tmeda*", "times": "2", "rev-vdW-DF2": [0.25, 0.81, 5.4, 6.8, 7.9], "r²SCAN+rVV10": [0.38, 0.92, 4.2, 5.9, 7.0], "optB88-vdW": [0.23, 0.78, 5.8, 7.2, 8.1], "RPBE": [0.28, 0.65, 7.1, 8.2, 9.1], "bonds_at_the_saddle": "Ni–N 2.91 Å", "log10_prefactor": 14.0}, {"step": "tmeda* → tmeda(g)", "times": "2", "rev-vdW-DF2": [1.74, 1.74, 1.8, 4.9, 7.0], "r²SCAN+rVV10": [1.89, 1.89, 0.3, 3.6, 5.9], "optB88-vdW": [1.83, 1.83, 1.0, 4.1, 6.3], "RPBE": [0.17, 0.17, 13.0, 13.1, 13.1], "log10_prefactor": 20.2}, {"step": "Ni* → Ni(s)", "times": "2", "reaction_energy_eV": {"rev-vdW-DF2": 0.21, "r²SCAN+rVV10": -0.05, "optB88-vdW": 0.28, "RPBE": 0.38}}, {"step": "1/3 Ni(s) + Al* → 1/3 NiAl3(s)", "times": "6", "reaction_energy_eV": {"rev-vdW-DF2": -0.03, "r²SCAN+rVV10": -0.04, "optB88-vdW": 0.03, "RPBE": -0.04}}, {"step": "2/3 NiAl3(s) → 1/3 Ni2Al3(s) + Al*", "times": "3", "reaction_energy_eV": {"rev-vdW-DF2": -0.45, "r²SCAN+rVV10": -0.46, "optB88-vdW": -0.53, "RPBE": -0.43}}, {"step": "Al* + Cl* → AlCl*", "times": "2", "rev-vdW-DF2": [0.31, 0.78, 4.5, 5.9, 6.9], "r²SCAN+rVV10": [0.38, 0.94, 2.8, 4.5, 5.7], "optB88-vdW": [0.29, 0.79, 4.4, 5.9, 6.9], "RPBE": [0.03, 0.81, 4.2, 5.7, 6.7], "bonds_at_the_saddle": "Al–Cl 3.07 Å", "log10_prefactor": 12.8}]}, {"dose": "Al(CH3)2Cl", "sum": "5 [Al(CH3)2Cl]2(g) + 4 AlCl* → 7 Al(CH3)Cl2(g) + 7 Al* + 13 CH3(g)", "steps": [{"step": "[Al(CH3)2Cl]2(g) → 2 Al(CH3)2Cl*", "times": "5", "rev-vdW-DF2": [-2.66, 0.0, 4.4, 2.6, 1.0], "r²SCAN+rVV10": [-2.87, 0.0, 4.7, 3.8, 2.2], "optB88-vdW": [-2.68, 0.0, 4.5, 3.0, 1.4], "RPBE": [-1.21, 0.0, 1.1, -0.5, -1.6]}, {"step": "Al(CH3)2Cl* → Al(CH3)Cl* + CH3*", "times": "10", "rev-vdW-DF2": [-0.46, 0.0, 12.4, 12.3, 12.3], "r²SCAN+rVV10": [-0.4, 0.02, 12.2, 12.2, 12.2], "optB88-vdW": [-0.49, 0.0, 12.4, 12.4, 12.4], "RPBE": [-0.6, 0.0, 12.4, 12.3, 12.4], "bonds_at_the_saddle": "Al–C 2.42 Å", "log10_prefactor": 12.3}, {"step": "Al(CH3)Cl* → Al(CH3)* + Cl*", "times": "7", "rev-vdW-DF2": [-0.55, 0.11, 11.9, 12.1, 12.3], "r²SCAN+rVV10": [-0.61, 0.16, 11.3, 11.6, 11.8], "optB88-vdW": [-0.54, 0.09, 12.1, 12.3, 12.4], "RPBE": [-0.64, 0.09, 12.2, 12.3, 12.4], "bonds_at_the_saddle": "Al–Cl 2.99 Å", "log10_prefactor": 13.1}, {"step": "Al(CH3)Cl* + Cl* → Al(CH3)Cl2*", "times": "3", "rev-vdW-DF2": [-0.03, 0.22, 10.4, 10.9, 11.1], "r²SCAN+rVV10": [-0.05, 0.26, 10.0, 10.5, 10.8], "optB88-vdW": [-0.05, 0.18, 10.8, 11.1, 11.4], "RPBE": [0.02, 0.24, 10.2, 10.6, 10.9], "bonds_at_the_saddle": "Al–Cl 3.27 Å", "log10_prefactor": 12.8}, {"step": "Al(CH3)* → Al* + CH3*", "times": "7", "note": "Its top isn't a converged saddle, but is held where a learned potential's was.", "rev-vdW-DF2": [-0.22, 0.78, 3.4, 4.8, 5.8], "r²SCAN+rVV10": [-0.27, 0.82, 3.0, 4.5, 5.5], "optB88-vdW": [-0.23, 0.81, 3.1, 4.6, 5.6], "RPBE": [0.01, 1.11, 0.0, 2.0, 3.4], "log10_prefactor": 11.7}, {"step": "AlCl* + Cl* → AlCl2*", "times": "4", "rev-vdW-DF2": [0.57, 0.71, 5.4, 6.7, 7.6], "r²SCAN+rVV10": [0.63, 0.84, 4.0, 5.6, 6.7], "optB88-vdW": [0.57, 0.69, 5.6, 6.8, 7.8], "RPBE": [0.66, 0.78, 4.6, 6.0, 7.1], "bonds_at_the_saddle": "Al–Cl 3.02 Å", "log10_prefactor": 12.9}, {"step": "AlCl2* + CH3* → Al(CH3)Cl2*", "times": "4", "rev-vdW-DF2": [-0.14, 0.47, 6.8, 7.6, 8.2], "r²SCAN+rVV10": [-0.19, 0.45, 7.0, 7.8, 8.4], "optB88-vdW": [-0.15, 0.49, 6.6, 7.5, 8.1], "RPBE": [-0.04, 0.6, 5.4, 6.5, 7.2], "bonds_at_the_saddle": "Al–C 2.49 Å", "log10_prefactor": 11.8}, {"step": "Al(CH3)Cl2* → Al(CH3)Cl2(g)", "times": "7", "rev-vdW-DF2": [2.57, 2.57, -9.4, -4.8, -1.6], "r²SCAN+rVV10": [2.75, 2.75, -11.3, -6.4, -3.0], "optB88-vdW": [2.64, 2.64, -10.1, -5.4, -2.1], "RPBE": [1.71, 1.71, -0.3, 2.7, 4.8], "log10_prefactor": 17.8}, {"step": "CH3* → CH3(g)", "times": "13", "rev-vdW-DF2": [2.71, 2.71, -12.1, -7.3, -4.0], "r²SCAN+rVV10": [2.61, 2.61, -11.1, -6.5, -3.3], "optB88-vdW": [2.72, 2.72, -12.2, -7.4, -4.1], "RPBE": [2.31, 2.31, -7.9, -3.9, -1.0], "log10_prefactor": 16.5}]}]}, "competing_reactions": {"fastest_steps_of_each_reactant_and_ligand": {"Ni(tmeda)Cl2*": [{"step": "Ni(tmeda)Cl2* → Ni(tmeda)Cl* + Cl*", "rev-vdW-DF2": [-0.32, 0.1, 11.6, 11.7, 11.9], "r²SCAN+rVV10": [-0.29, 0.16, 10.9, 11.2, 11.4], "optB88-vdW": [-0.3, 0.09, 11.6, 11.8, 11.9], "RPBE": [-0.42, 0.08, 11.8, 11.9, 12.0], "bonds_at_the_saddle": "Ni–Cl 3.23 Å", "log10_prefactor": 12.6}, {"step": "Ni(tmeda)Cl2* → NiCl2* + tmeda*", "note": "Its lowest proposed path had no saddle. Any further barrier is the height of a pose on that path over the lowest one.", "rev-vdW-DF2": [0.0, 0.34, 10.1, 10.8, 11.3], "r²SCAN+rVV10": [0.08, 0.41, 9.4, 10.2, 10.8], "optB88-vdW": [0.05, 0.31, 10.5, 11.1, 11.5], "RPBE": [-0.03, 0.23, 11.3, 11.8, 12.2], "log10_prefactor": 13.8}, {"step": "Ni(tmeda)Cl2* + Al(CH3)2* → Ni(tmeda)Cl* + Al(CH3)2Cl*", "note": "Its top isn't a converged saddle, but is held where a learned potential's was.", "rev-vdW-DF2": [-0.14, 0.21, 9.9, 10.2, 10.5], "r²SCAN+rVV10": [-0.07, 0.26, 9.3, 9.7, 10.1], "optB88-vdW": [-0.16, 0.19, 10.1, 10.4, 10.7], "RPBE": [-0.15, 0.44, 7.4, 8.2, 8.8], "log10_prefactor": 12.1}, {"step": "Ni(tmeda)Cl2* → Ni(tmeda)Cl2(g)", "rev-vdW-DF2": [5.21, 5.21, -37.2, -27.6, -21.0], "r²SCAN+rVV10": [4.85, 4.85, -33.4, -24.5, -18.3], "optB88-vdW": [5.31, 5.31, -38.3, -28.6, -21.8], "RPBE": [3.3, 3.3, -16.9, -10.9, -6.7], "log10_prefactor": 18.1}], "Al(CH3)2Cl*": [{"step": "Al(CH3)2Cl* → Al(CH3)Cl* + CH3*", "values": "as above"}, {"step": "Al(CH3)2Cl* → Al(CH3)2* + Cl*", "rev-vdW-DF2": [-0.19, 0.16, 11.1, 11.4, 11.6], "r²SCAN+rVV10": [-0.22, 0.19, 10.8, 11.1, 11.4], "optB88-vdW": [-0.14, 0.17, 11.1, 11.4, 11.6], "RPBE": [-0.27, 0.14, 11.4, 11.6, 11.8], "bonds_at_the_saddle": "Al–Cl 3.12 Å", "log10_prefactor": 12.8}, {"step": "Ni(tmeda)Cl2* + Al(CH3)2Cl* → Ni(tmeda)Cl* + Al(CH3)2Cl2*", "note": "Its top isn't a converged saddle, but is held where a learned potential's was.", "rev-vdW-DF2": [0.2, 4.1, 5.5, 6.5], "r²SCAN+rVV10": [0.27, 0.72, 4.4, 5.8, 6.7], "optB88-vdW": [0.15, 0.79, 3.7, 5.1, 6.2], "RPBE": [-0.11, 1.05, 1.0, 2.9, 4.3], "log10_prefactor": 12.1}, {"step": "Al(CH3)2Cl* → Al(CH3)2Cl(g)", "rev-vdW-DF2": [1.97, 1.97, -2.6, 0.9, 3.4], "r²SCAN+rVV10": [2.16, 2.16, -4.6, -0.7, 2.0], "optB88-vdW": [2.01, 2.01, -3.0, 0.6, 3.1], "RPBE": [1.07, 1.07, 7.0, 8.8, 10.1], "log10_prefactor": 18.2}], "H2*": [{"step": "H2* → H2(g)", "rev-vdW-DF2": [0.04, 0.04, 11.3, 11.2, 11.1], "r²SCAN+rVV10": [0.03, 0.03, 11.4, 11.3, 11.2], "optB88-vdW": [0.05, 0.05, 11.2, 11.1, 11.0], "RPBE": [0.0, 0.0, 11.7, 11.5, 11.4], "log10_prefactor": 11.5}, {"step": "H2* → 2 H*", "rev-vdW-DF2": [-1.0, 0.2, 8.2, 8.5, 8.6], "r²SCAN+rVV10": [-1.13, 0.22, 7.9, 8.3, 8.5], "optB88-vdW": [-1.07, 0.22, 8.0, 8.3, 8.5], "RPBE": [-0.84, 0.32, 6.9, 7.4, 7.7], "bonds_at_the_saddle": "H–H 0.83 Å", "log10_prefactor": 10.2}, {"step": "H2* + Cl* → Cl* + 2 H*", "note": "Its top isn't a converged saddle, but is held where a learned potential's was. No minimum was found for HCl*, whose pieces stand for it.", "rev-vdW-DF2": [-1.0, 1.53, -5.9, -3.1, -1.2], "r²SCAN+rVV10": [-1.13, 1.59, -6.5, -3.7, -1.7], "optB88-vdW": [-1.07, 1.57, -6.3, -3.5, -1.5], "RPBE": [-0.84, 1.5, -5.5, -2.9, -1.0], "log10_prefactor": 10.3}], "tmeda*": [{"step": "tmeda* → tmeda(g)", "values": "as above"}, {"step": "tmeda* → CH3N(CH2)CH2CH2N(CH3)CH3* + H*", "rev-vdW-DF2": [-0.66, 1.21, 2.1, 4.0, 5.4], "r²SCAN+rVV10": [-0.7, 1.26, 1.6, 3.5, 5.0], "optB88-vdW": [-0.74, 1.25, 1.7, 3.7, 5.0], "RPBE": [-0.55, 1.35, 0.7, 2.8, 4.4], "bonds_at_the_saddle": "C–H 1.50 Å", "log10_prefactor": 14.7}, {"step": "tmeda* → CH3N(CH3)CH2CHN(CH3)CH3* + H*", "rev-vdW-DF2": [-0.69, 1.23, 1.5, 3.5, 4.9], "r²SCAN+rVV10": [-0.77, 1.24, 1.3, 3.4, 4.8], "optB88-vdW": [-0.73, 1.3, 0.7, 2.8, 4.3], "RPBE": [-0.51, 1.4, -0.3, 2.0, 3.6], "bonds_at_the_saddle": "C–H 1.52 Å", "log10_prefactor": 14.3}], "CH3*": [{"step": "CH3* → CH2* + H*", "rev-vdW-DF2": [-0.2, 1.3, -0.3, 1.8, 3.4], "r²SCAN+rVV10": [-0.18, 1.35, -0.9, 1.4, 2.9], "optB88-vdW": [-0.26, 1.34, -0.7, 1.5, 3.0], "RPBE": [-0.08, 1.41, -1.5, 0.8, 2.5], "bonds_at_the_saddle": "C–H 1.59 Å", "log10_prefactor": 13.2}, {"step": "CH3* → CH3(g)", "values": "as above"}]}, "the_precursor_alone": {"about": "One dose and purge of the precursor on the clean face at 400 °C, in rev-vdW-DF2's simulation.", "gases_given_off_less_taken_up_per_nm2": {"HCl(g)": 28, "Ni(tmeda)Cl2(g)": -23, "tmeda(g)": 15, "CH3N(CH3)CH2CHNCH3(g)": 7.4, "H2(g)": 3.1, "AlCl3(g)": 3.1}, "left_on_each_nm2": {"Ni*": 12, "C*": 8.1, "AlCl3*": 3.0, "Cl*": 0.87}, "one_of_its_routes": "Ni(tmeda)Cl2(g) → Ni(s) + 1/2 tmeda(g) + 1/2 CH3N(CH3)CH2CHNCH3(g) + 2 HCl(g) + 1/2 C*", "steps": [{"step": "Ni(tmeda)Cl2(g) → Ni(tmeda)Cl2*", "values": "as above"}, {"step": "Ni(tmeda)Cl2* → Ni(CH3N(CH2)CH2CH2N(CH3)CH3)Cl2* + H*", "times": "1/2", "rev-vdW-DF2": [-0.83, 1.05, 3.6, 5.2, 6.3], "r²SCAN+rVV10": [-0.92, 1.05, 3.5, 5.1, 6.3], "optB88-vdW": [-0.9, 1.11, 2.9, 4.6, 5.9], "RPBE": [-0.69, 1.22, 1.7, 3.6, 5.0], "bonds_at_the_saddle": "C–H 1.48 Å", "log10_prefactor": 14.4}, {"step": "Ni(CH3N(CH2)CH2CH2N(CH3)CH3)Cl2* → NiCl2* + CH3N(CH2)CH2CH2N(CH3)CH3*", "times": "1/2", "rev-vdW-DF2": [0.18, 0.82, 6.8, 8.2, 9.2], "r²SCAN+rVV10": [0.29, 0.93, 5.6, 7.3, 8.4], "optB88-vdW": [0.2, 0.83, 6.7, 8.1, 9.2], "RPBE": [0.11, 0.51, 10.0, 10.9, 11.5], "bonds_at_the_saddle": "Ni–N 3.78 Å", "log10_prefactor": 15.4}, {"step": "Ni(tmeda)Cl2* → NiCl2* + tmeda*", "times": "1/2", "values": "as above"}, {"step": "CH3N(CH2)CH2CH2N(CH3)CH3* → CH3N(CH3)CH2CH2NCH3* + CH2*", "times": "1/2", "rev-vdW-DF2": [-1.1, 1.0, 4.3, 6.0, 7.2], "r²SCAN+rVV10": [-1.17, 0.94, 5.0, 6.6, 7.7], "optB88-vdW": [-1.16, 0.91, 5.2, 6.8, 7.9], "RPBE": [-1.16, 0.97, 4.7, 6.4, 7.5], "bonds_at_the_saddle": "C–N 2.42 Å", "log10_prefactor": 14.8}, {"step": "tmeda* → tmeda(g)", "times": "1/2", "values": "as above"}, {"step": "CH3N(CH3)CH2CH2NCH3* → CH3N(CH3)CH2CHNCH3* + H*", "times": "1/2", "rev-vdW-DF2": [-0.66, 0.88, 5.7, 7.0, 8.0], "r²SCAN+rVV10": [-0.72, 0.95, 4.9, 6.4, 7.4], "optB88-vdW": [-0.74, 0.86, 5.8, 7.2, 8.1], "RPBE": [-0.53, 0.89, 5.5, 6.9, 7.9], "bonds_at_the_saddle": "C–H 1.79 Å", "log10_prefactor": 14.8}, {"step": "CH3N(CH3)CH2CHNCH3* → CH3N(CH3)CH2CHNCH3(g)", "times": "1/2", "rev-vdW-DF2": [3.45, 3.45, -15.4, -9.2, -4.8], "r²SCAN+rVV10": [3.74, 3.74, -18.5, -11.7, -7.0], "optB88-vdW": [3.56, 3.56, -16.5, -10.1, -5.6], "RPBE": [1.77, 1.77, 2.5, 5.6, 7.7], "log10_prefactor": 21.2}, {"step": "NiCl2* → NiCl* + Cl*", "rev-vdW-DF2": [-0.15, 0.16, 10.9, 11.2, 11.5], "r²SCAN+rVV10": [-0.08, 0.22, 10.3, 10.8, 11.0], "optB88-vdW": [-0.17, 0.16, 11.0, 11.3, 11.5], "RPBE": [-0.2, 0.15, 11.1, 11.3, 11.5], "bonds_at_the_saddle": "Ni–Cl 2.92 Å", "log10_prefactor": 12.7}, {"step": "NiCl* → Ni* + Cl*", "rev-vdW-DF2": [-0.03, 0.32, 9.2, 9.8, 10.2], "r²SCAN+rVV10": [0.07, 0.41, 8.3, 9.0, 9.5], "optB88-vdW": [-0.06, 0.31, 9.3, 9.9, 10.3], "RPBE": [-0.04, 0.34, 9.0, 9.6, 10.1], "bonds_at_the_saddle": "Ni–Cl 2.93 Å", "log10_prefactor": 12.6}, {"step": "CH2* → CH* + H*", "times": "1/2", "rev-vdW-DF2": [0.05, 1.64, -2.3, 0.5, 2.5], "r²SCAN+rVV10": [0.01, 1.76, -3.5, -0.5, 1.6], "optB88-vdW": [0.02, 1.67, -2.6, 0.3, 2.3], "RPBE": [0.07, 1.71, -3.0, -0.1, 2.0], "bonds_at_the_saddle": "C–H 1.61 Å", "log10_prefactor": 15.0}, {"step": "CH* → C* + H*", "times": "1/2", "rev-vdW-DF2": [-0.13, 1.45, -1.0, 1.5, 3.3], "r²SCAN+rVV10": [-0.22, 1.47, -1.2, 1.3, 3.1], "optB88-vdW": [-0.16, 1.49, -1.5, 1.1, 2.9], "RPBE": [0.04, 1.63, -3.0, -0.1, 1.9], "bonds_at_the_saddle": "C–H 1.73 Å", "log10_prefactor": 14.2}, {"step": "Cl* + H* → HCl(g)", "times": "2", "note": "No minimum was found for HCl*, whose pieces stand for it.", "rev-vdW-DF2": [2.56, 2.56, -11.8, -7.1, -3.9], "r²SCAN+rVV10": [2.76, 2.76, -13.9, -8.9, -5.4], "optB88-vdW": [2.67, 2.67, -13.0, -8.1, -4.7], "RPBE": [2.1, 2.1, -6.9, -3.1, -0.4], "log10_prefactor": 15.4}, {"step": "Ni* → Ni(s)", "values": "as above"}]}, "by_thermodynamics": {"about": "Each reactant's most favourable overall reaction by itself or with the film, whatever its rate, among the calculated solids and this network's gases, by rev-vdW-DF2's free energy at 300 °C.", "Ni(tmeda)Cl2": {"reaction": "49/6 NiAl(s) + Ni(tmeda)Cl2(g) → 11/6 Ni5Al3(s) + 2/3 AlCl3(s) + 2 AlN(s) + 2 C(s) + 4 CH4(g)", "electronic energy, and free energy at 200, 300 and 400 °C with each gas at 1 bar, in eV": {"rev-vdW-DF2": [-8.1, -10.18, -10.52, -10.87], "r²SCAN+rVV10": [-7.66, -9.73, -10.08, -10.42], "optB88-vdW": [-8.83, -10.91, -11.26, -11.6], "RPBE": [-7.1, -9.17, -9.52, -9.86]}, "agreement": "The functionals agree on the sign at 300 °C, where they differ by up to 1.74 eV, or 17% of its mean size."}, "Al(CH3)2Cl": {"reaction": "4/3 NiAl(s) + Al(CH3)2Cl(g) → 2/3 Ni2Al3(s) + 1/3 AlCl3(s) + 1/2 C(s) + 3/2 CH4(g)", "electronic energy, and free energy at 200, 300 and 400 °C with each gas at 1 bar, in eV": {"rev-vdW-DF2": [-1.4, -1.21, -1.17, -1.13], "r²SCAN+rVV10": [-1.47, -1.28, -1.24, -1.2], "optB88-vdW": [-1.41, -1.22, -1.18, -1.15], "RPBE": [-0.9, -0.7, -0.67, -0.63]}, "agreement": "The functionals agree on the sign at 300 °C, where they differ by up to 0.57 eV, or 54% of its mean size."}, "H2": "none"}, "decomposition_in_the_gas": {"method": "Single points in Gaussian bases in our DFT code, on PBE0-D3(BJ) structures, for the single steps that a search with the learned potential OrbMol-v2 found likeliest. Saddles have transition-state theory's rates, and bonds that break without one a ceiling, from rejoining at every collision. The rates are for 10 Pa of the vapour in 100 Pa of N2, and are forward ones alone, so less is lost where the products rejoin. Surfaces, chains and routes of several steps aren't counted, and can be far faster. Against 5 measured rates of silanes' and aluminium alkyls' eliminations at high pressure, the rates were off by a mean factor of 18.1 in ωB97M-V, 19.8 in PBE0-D3(BJ) and 86.0 in r²SCAN-D4. As free-energy barriers, in ωB97M-V, 8 differences between them of over 0.2 eV (0.68 on average) were 29% off, and 100% had the right sign. So ωB97M-V missed our pass mark (tenfold, with differences under 50% off and 85% right in sign). No transition metal's rate was checked, nor the slowing at low pressure. These rates aren't in the simulation.", "Ni(tmeda)Cl2": {"fastest_at_400_°C": "Ni(tmeda)Cl2 → NiCl2 + tmeda", "doubts": ["Some of these results are doubtful; see the notes after them."], "log10 of a ceiling on the calculated channels' forward rate per second at 200, 300 and 400 °C": {"ωB97M-V": [-6.5, -2.2, 0.9], "PBE0-D3(BJ)": [-5.7, -1.5, 1.4], "r²SCAN-D4": [-5.7, -1.4, 1.5], "ωB97M(2)": [-7.6, -3.0, 0.1], "CCSD(T)": [-9.4, -4.5, -1.1]}, "notes_on_the_results": {"doubts": ["ωB97M-V's energy of Ni(tmeda)Cl2 → NiCl2 + tmeda is 26 kJ/mol below CCSD(T)'s 269 (both electronic), so the main value is unsure."]}}, "Al(CH3)2Cl": {"fastest_at_400_°C": "Al(CH3)2Cl → Al(CH3)Cl + CH3", "doubts": ["Some of these results are doubtful; see the notes after them."], "log10 of a ceiling on the calculated channels' forward rate per second at 200, 300 and 400 °C": {"ωB97M-V": [-21.8, -14.8, -9.9], "PBE0-D3(BJ)": [-19.4, -12.7, -8.2], "r²SCAN-D4": [-18.0, -11.5, -7.2], "ωB97M(2)": [-21.3, -14.4, -9.6], "CCSD(T)": [-20.6, -13.8, -9.1]}, "notes_on_the_results": {"doubts": ["The splitting of Al2(CH3)4Cl2 isn't counted as decomposition. In ωB97M-V, 0.942% of the formula units in 10 Pa are single Al(CH3)2Cl at 100 °C, and 100% at 400 °C. The total lacks their reactions with each other, and the oligomers' own channels."]}}, "H2": {"fastest_at_400_°C": "H2 → 2 H", "log10 of a ceiling on the calculated channels' forward rate per second at 200, 300 and 400 °C": {"ωB97M-V": [-39.8, -31.6, -25.8], "PBE0-D3(BJ)": [-38.0, -30.1, -24.5], "r²SCAN-D4": [-39.4, -31.3, -25.6], "ωB97M(2)": [-39.8, -31.6, -25.8], "CCSD(T)": [-40.2, -31.9, -26.1]}}}}, "simulated_growth": {"about": "Simulated every 25 °C. Growth is the metal's atoms a nm² in the last cycle, and counts from 0.15. It's unlimited, as in chemical vapour deposition, if it's over 30 or if a dose of the precursor by itself still deposits over a quarter as much after 200 to 1,900 s of it, on the shared steps, which lack any traps or routes that this cycle's add. That deposit may then still be changing, by tenfold or more. What one reactant deposits otherwise is named at about that share, and etching is a net loss of the metal. Such rates assume an endless supply of gas. Self-limited growth needn't be saturated, since the cycle may clear the residues that stop a reactant by itself. A window is where growth is self-limited, the metal's share of the deposit is within 9 at.% of the film's, the precursor doesn't go on depositing with its residues, and no foreign solid is named. One is named only if it's favoured at the end of every dose (in unlimited growth, of the precursor's), among the elements and the incomplete set of compounds, nearly all binary, that were calculated. The face also has to hold over one atom a nm² of each of its foreign elements, even if only in whole ligands, so a solid may be favoured within a window too. Of several, the one that gains most for each of its atoms is named, though another may be more stable. Where the cycles swing, and no solid passes that test in all of them, one that passes it in over half of them is named. Wherever growth passed those tests as self-limited, up to five cycles were also run with the precursor's dose 100 times as long, and likewise with that of any co-reactant with Al or Zn. The precursor's part of a deposit is its metal, and that co-reactant's is all the rest. Unless that part was then under 4.5 atoms a nm², or under 7.5 times the usual growth, whole runs followed with the dose 10 and 100 times as long, and one that swings gives its mean. A rise from one length to the next is steep if each usual dose's length adds over 0.15 atoms a nm², and over a quarter of the usual growth. Growth doesn't count as self-limited where that part passes 45 atoms a nm² (80 for the precursor on a metal, with a co-reactant of Si or B, or with one of Al or Zn where the precursor alone deposits under 0.15) with or after a steep rise, even if it then levels off. Where the hundredfold dose gave under 45, but over 13.5 and over 22.5 times the usual growth, a dose 1,000 times as long was run too, which counts only if its own rise is steep. All those runs start from the clean face, which a longer dose can poison sooner, so a rise can be missed. The amounts are given up to 400 °C, and not for the further runs. All four functionals put every checked deposition from a halide, a carbonyl or RuO4 too far uphill, by about half of its enthalpy's mean size, so a lack of growth, or etching, may be false even where they agree.", "doubt": "Any metal from the precursor by itself grows at this compound face's rates, though it would soon cover the face, so such growth may be false. As the precursor lands, a ligand already lets go of much of its hold on the metal, so its binding includes that, and its first barriers aren't those of the whole molecule. Whether a search finds such a form is partly chance, and can make similar precursors' binding differ by over 2 eV. The precursor's carbon has no sink in the model's main runs, so any that stays shuts the face, and limits the growth by assumption. A lack of deposition by the precursor alone, or a window's upper end, is therefore no sign that it's stable. In the other limit, if its carbon can also become graphite with no barrier, which may be too easy, the precursor alone first goes on depositing at 350 °C in rev-vdW-DF2. Only bare C atoms and chains become graphite, so any other fragments can jam the face, and delay that by over 100 K. Each functional takes free Ni(tmeda)Cl2 at its own lowest spin, with 0 unpaired electrons in rev-vdW-DF2, but 2 in r²SCAN+rVV10 and 2 in RPBE. On the face they all began from rev-vdW-DF2's spin, so one that favours another may bind it too weakly, by up to several tenths of an eV. Near or below the simulated amounts of C*, DFT's layers rebuild the face or react, so their saturation is unsure, and a real face may go on reacting.", "rev-vdW-DF2": {"outcomes": {"50 to 275 °C": "no growth of NiAl, with solid C favoured", "300 to 325 °C": "self-limited growth, with solid C favoured", "350 °C": "self-limited growth, off the film's composition, with solid C favoured", "375 °C": "no growth of NiAl, with solid C favoured", "400 °C": "self-limited growth, off the film's composition, with solid C favoured", "425 to 475 °C": "self-limited growth, off the film's composition, with solid C favoured; a dose converts or removes nearly all of the main solid within reach, so the amounts may depend on that assumed depth", "500 to 550 °C": "unlimited growth, off the film's composition, with solid C favoured; a dose converts or removes nearly all of the main solid within reach, so the amounts may depend on that assumed depth", "575 to 650 °C": "unlimited growth, off the film's composition, with solid C favoured; a dose converts or removes nearly all of the main solid within reach, so the amounts may depend on that assumed depth; the precursor by itself deposits more if its residues can form Ni3C (which is unstable to its elements at 300 °C, and so stands for an impure film)"}, "°C": [100, 150, 200, 250, 300, 350, 400], "Ni in a cycle": [0.012, 0, 0.025, 0.072, 0.24, 0.52, 0.26], "Al in a cycle": [0.0075, 0, 0.026, 0.073, 0.3, 0.81, 0.45], "Ni from the precursor alone, with no sink for its carbon": [0, -0.018, 0.011, 0.011, 0, 0, 0], "Ni from the precursor alone, if its residues can form solids, and its carbon graphite, with no barrier": [0, -0.018, 0.011, 0.024, 0.074, 0.17, 8.1], "still_changing_in_the_last_cycle": "50 and 200 to 225 °C", "earlier_cycles_that_did_grow_where_the_last_doesn't,_if_ten_or_more": {"200 °C": 10, "225 °C": 11, "250 °C": 13}, "C left in broken ligands by its first dose": [7.3, 8.1, 7.2, 5.2, 2.5, 2.1, 8.2], "at_275_°C_where_the_cycles_give_no_growth": {"left_on_each_nm2": {"CH2*": 8.5, "Al*": 1.9, "Al(CH3)Cl2*": 1.7, "AlCl3*": 0.79}, "most_limiting_step": "CH3* → CH3(g), in the dose and purge of Al(CH3)2Cl. Its barrier on the bare face is 2.71 eV. Made ten times faster both ways, it raises the growth a few cycles later from 0.11 to 0.19, the most of 29 tried that pile up no residue. Over the last 20 of 200 more cycles the mean growth is 0.22 with that haste, and 0.11 without."}}, "r²SCAN+rVV10": {"°C": [100, 150, 200, 250, 300, 350, 400], "Ni in a cycle": [0, 0.013, 0.011, 0.043, 0.97, 8.4], "Al in a cycle": [0, 0.014, 0.014, 0.064, 0.91, 11, 77], "Ni from the precursor alone, with no sink for its carbon": [-0.0068, 0.0095, 0.019, 0, 0.029, 0.019, 0], "Ni from the precursor alone, if its residues can form solids, and its carbon graphite, with no barrier": [-0.0068, 0.0095, 0.019, 0, 0.03, 0.098, 0.58], "atoms from Al(CH3)2Cl alone, in one dose after a long exposure of the clean face": [0, 0, 0.011, 0.047, 0.96, 8.8, 69], "still_changing_in_the_last_cycle": "150 and 450 to 500 °C", "C left in broken ligands by its first dose": [9.8, 9.6, 8.1, 4.7, 2.6, 2.3, 3.6], "at_300_°C_where_the_cycles_give_no_growth": {"left_on_each_nm2": {"Al*": 9.0, "CH2*": 8.9, "Al(CH3)*": 5.2, "C*": 0.17}, "most_limiting_step": "CH3* → CH2* + H*, in the dose and purge of Al(CH3)2Cl. Its barrier on the bare face is 1.35 eV. Made ten times faster both ways, it raises the growth a few cycles later from 0.14 to 0.38, the most of 40 tried that pile up no residue. Over the last 20 of 200 more cycles the mean growth is 0.35 with that haste, and 0.14 without."}}, "optB88-vdW": {"outcomes": {"50 to 225 °C": "no growth of NiAl, with solid C favoured", "250 to 300 °C": "self-limited growth, with solid C favoured", "325 to 375 °C": "self-limited growth, off the film's composition, with solid C favoured", "400 °C": "no growth of NiAl, with solid C favoured", "425 to 450 °C": "self-limited growth, off the film's composition, with solid C favoured", "475 to 650 °C": "self-limited growth, off the film's composition, with solid C favoured; a dose converts or removes nearly all of the main solid within reach, so the amounts may depend on that assumed depth"}, "°C": [100, 150, 200, 250, 300, 350, 400], "Ni in a cycle": [0, 0, 0.03, 0.15, 0.38, 0.62], "Al in a cycle": [0.006, 0, 0.032, 0.15, 0.47, 0.93, 0.23], "Ni from the precursor alone, with no sink for its carbon": [0, -0.019, 0.011, 0.021, 0, 0, 0], "Ni from the precursor alone, if its residues can form solids, and its carbon graphite, with no barrier": [0, -0.019, 0.011, 0.024, 0.072, 0.29, 2.1], "still_changing_in_the_last_cycle": "100 and 200 to 225 °C", "earlier_cycles_that_did_grow_where_the_last_doesn't,_if_ten_or_more": {"200 °C": 10, "225 °C": 13}, "C left in broken ligands by its first dose": [7.5, 4.5, 4.2, 3.2, 0.94, 1.1, 2.8], "at_225_°C_where_the_cycles_give_no_growth": {"left_on_each_nm2": {"CH2*": 8.7, "Al(CH3)Cl2*": 3.1, "Ni*": 2.4, "H*": 0.38}, "most_limiting_step": "CH3* → CH3(g), in the dose and purge of Al(CH3)2Cl. Its barrier on the bare face is 2.72 eV. Made ten times faster both ways, it raises the growth a few cycles later from 0.038 to 0.18, the most of 29 tried that pile up no residue. Over the last 20 of 200 more cycles the mean growth is 0.11 with that haste, and 0.033 without."}}, "RPBE": {"outcomes": {"50 to 75 °C": "no growth of NiAl", "100 to 200 °C": "no growth of NiAl, with solid C favoured", "225 to 250 °C": "self-limited growth, with solid C favoured", "275 to 300 °C": "self-limited growth, with solid C favoured; a dose converts or removes nearly all of the main solid within reach, so the amounts may depend on that assumed depth", "325 to 650 °C": "self-limited growth, off the film's composition, with solid C favoured; a dose converts or removes nearly all of the main solid within reach, so the amounts may depend on that assumed depth"}, "°C": [100, 150, 200, 250, 300, 350, 400], "Ni in a cycle": [0.046, 0, 0, 6.3, 15, 21, 22], "Al in a cycle": [0, 0.031, 0.0056, 6.3, 19, 32, 33], "Ni from the precursor alone, with no sink for its carbon": [0, 0.0077, 0, 0, 0, 0.0055, 0], "Ni from the precursor alone, if its residues can form solids, and its carbon graphite, with no barrier": [0, 0.0077, 0, 0, 0, 0.0055, 0], "still_changing_in_the_last_cycle": "125 and 175 °C", "earlier_cycles_that_did_grow_where_the_last_doesn't,_if_ten_or_more": {"125 °C": 27, "175 °C": 28, "200 °C": 24}, "C left in broken ligands by its first dose": [0, 0, 0, 0, 0, 0, 0], "at_200_°C_where_the_cycles_give_no_growth": {"left_on_each_nm2": {"CH2*": 9.3, "Al(CH3)*": 3.3, "Al*": 1.9, "H*": 0.11}, "most_limiting_step": "Ni(tmeda)Cl2* → Ni(tmeda)Cl* + Cl*, in the dose and purge of Ni(tmeda)Cl2. Its barrier on the bare face is 0.08 eV. Made ten times faster both ways, it raises the growth a few cycles later from 0.0013 to 0.006, the most of 16 tried that pile up no residue. Over the last 20 of 200 more cycles the mean growth is 0.006 with that haste, and 0.0021 without."}}, "rev-vdW-DF2, if every adsorbate crowds every other": {"50 °C": "no growth of NiAl", "75 °C": "no growth of NiAl, with solid C favoured", "100 to 125 °C": "no growth of NiAl", "150 to 300 °C": "no growth of NiAl, with solid C favoured", "325 °C": "self-limited growth, off the film's composition, with solid C favoured", "350 °C": "growth, off the film's composition, with solid C favoured; the deposit rises steeply with a longer dose of Ni(tmeda)Cl2, to several layers", "375 to 475 °C": "growth, off the film's composition, with solid C favoured; a dose converts or removes nearly all of the main solid within reach, so the amounts may depend on that assumed depth; the deposit rises steeply with a longer dose of Ni(tmeda)Cl2, to several layers", "500 °C": "self-limited growth, off the film's composition, with solid C favoured; a dose converts or removes nearly all of the main solid within reach, so the amounts may depend on that assumed depth", "525 to 550 °C": "self-limited growth, off the film's composition, with solid C favoured; a dose converts or removes nearly all of the main solid within reach, so the amounts may depend on that assumed depth; the precursor by itself deposits more if its residues can form Ni3C (which is unstable to its elements at 300 °C, and so stands for an impure film)", "575 to 600 °C": "self-limited growth, off the film's composition, with solid C favoured; a dose converts or removes nearly all of the main solid within reach, so the amounts may depend on that assumed depth", "625 °C": "self-limited growth, with solid C favoured; a dose converts or removes nearly all of the main solid within reach, so the amounts may depend on that assumed depth", "650 °C": "self-limited growth; a dose converts or removes nearly all of the main solid within reach, so the amounts may depend on that assumed depth"}, "rev-vdW-DF2, if a metal atom can join or leave the film with one halogen, as at a kink": {"50 to 275 °C": "no growth of NiAl, with solid C favoured", "300 to 325 °C": "self-limited growth, with solid C favoured", "350 °C": "self-limited growth, off the film's composition, with solid C favoured", "375 °C": "no growth of NiAl, with solid C favoured", "400 °C": "self-limited growth, off the film's composition, with solid C favoured", "425 to 475 °C": "self-limited growth, off the film's composition, with solid C favoured; a dose converts or removes nearly all of the main solid within reach, so the amounts may depend on that assumed depth", "500 to 550 °C": "unlimited growth, off the film's composition, with solid C favoured; a dose converts or removes nearly all of the main solid within reach, so the amounts may depend on that assumed depth", "575 to 650 °C": "unlimited growth, off the film's composition, with solid C favoured; a dose converts or removes nearly all of the main solid within reach, so the amounts may depend on that assumed depth; the precursor by itself deposits more if its residues can form Ni3C (which is unstable to its elements at 300 °C, and so stands for an impure film)"}}, "one_simulated_cycle": {"about": "Cycle 100 of rev-vdW-DF2's simulation at 350 °C, on each nm². Only the largest amounts are given.", "doses": [{"dose": "Ni(tmeda)Cl2", "gases_given_off_less_taken_up": {"H2(g)": 1.7, "Ni(tmeda)Cl2(g)": -0.52, "tmeda(g)": 0.47, "Al(CH3)2Cl(g)": 0.16, "AlCl(g)": 0.11, "Al(CH3)Cl2(g)": 0.057, "CH3N(CH3)CH2CHNCH3(g)": 0.036}, "left_after_its_purge": {"C*": 8.8, "Al*": 4.3, "Al(CH3)*": 3.4, "AlCl*": 0.64, "CH2*": 0.25}, "change_in_solids": {"Ni2Al3(s)": 0.29, "NiAl3(s)": -0.15, "Ni3Al4(s)": 0.03}}, {"dose": "Al(CH3)2Cl", "gases_given_off_less_taken_up": {"Al(CH3)2Cl(g)": -47000, "Al(CH3)3(g)": 24000, "Al(CH3)Cl2(g)": 24000, "[Al(CH3)2Cl]2(g)": -70, "CH3(g)": 5.9, "AlCl3(g)": 1.6, "AlCl(g)": 1.2}, "left_after_its_purge": {"C*": 9.0, "Al*": 4.8, "Al(CH3)*": 4.6}, "change_in_solids": {"NiAl3(s)": 0.066}}, {"dose": "H2", "gases_given_off_less_taken_up": {"H2(g)": -2.0, "CH4(g)": 0.43, "Al(CH3)3(g)": 0.11, "C2H2(g)": 0.013, "C2H4(g)": 0.0074}, "left_after_its_purge": {"C*": 7.2, "Al*": 5.4, "Al(CH3)*": 3.8, "CH2*": 1.9}, "change_in_solids": {"NiAl3(s)": 0.11, "Ni2Al3(s)": -0.04}}]}, "simulated_window_up_to_400_°C": {"rev-vdW-DF2": "none", "r²SCAN+rVV10": "none", "optB88-vdW": "none", "RPBE": "none", "agreement": "No functional has one.", "rev-vdW-DF2, if every adsorbate crowds every other": "none", "rev-vdW-DF2, if the steps whose tops weren't found have no barrier": "none", "rev-vdW-DF2, if a metal atom can join or leave the film with one halogen, as at a kink": "none", "self-limited growth, without the window's other conditions": {"rev-vdW-DF2": "300 to 350 and 400 °C", "r²SCAN+rVV10": "none", "optB88-vdW": "250 to 375 °C", "RPBE": "225 to 400 °C"}}}